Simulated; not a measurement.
{"series": "Ru(chd)(CO)3* + O* → Ru(CO)3* + cyclo[CH(O)CH2CH2CHCHCH]* (chd is 1,3-cyclohexadiene, C6H8) on Ru(10-15)", "what_changes": "the layer that covers the face", "about": "These values are gathered from the members' own records, and the series may have further members that aren't given here. A pair of members is compared in the methods that have both. The methods disagree on it if two put it in opposite orders, each by more than any stated margin, and it's otherwise too close to tell if one is within that margin. Signs are counted likewise. A percentage is null where the mean size is within the margin. Agreement between methods doesn't show that they're right.", "quantities": [{"quantity": "the top above the reactants, in eV", "methods_and_checks": ["Plane-wave PAW DFT. rev-vdW-DF2 made the structures and vibrations, from starts that learned potentials proposed, and r²SCAN+rVV10, optB88-vdW and RPBE are single points on those structures. optB88-vdW is close kin to rev-vdW-DF2, so their agreement shows little. RPBE has no dispersion, so it binds large fragments too weakly, to the slab and to each other. A star marks what is adsorbed. Energies are electronic, with no zero-point energy unless they say so. PET-MAD ran with D3 dispersion. A covered cell keeps its whole layer, and no barrier to getting through that is counted. Against 15 barriers of small molecules on Ru, Rh, Ir and NiAl, derived from measurements (three are those of functionals that match molecular beams, one of them RPBE), the mean absolute error was 0.41 eV (46% of the mean size) in rev-vdW-DF2, 0.50 (55%) in r²SCAN+rVV10, 0.35 (39%) in optB88-vdW and 0.16 (18%) in RPBE. On average rev-vdW-DF2 put the 7 from the gas 0.56 eV (77%) too low, the 5 splittings on the surface 0.29 eV (31%) too low and the 3 recombinations 0.28 eV (22%) too high. In rev-vdW-DF2, 29 differences between them of over 0.2 eV (0.87 on average) were 58% off, and 86% had the right sign. So rev-vdW-DF2 missed our pass mark (0.2 eV and 25%, with differences under 50% off and 85% right in sign). RPBE met it. Trends between faces are barely tested. No measured case had a halogen, a precursor or a large ligand, or was on Mo or a silicide. That check is of clean faces. Among spectators only two values were checked, water's binding among O on Ru and CO's barrier to burning among O on Rh (with 0.44 of a layer, against the measured 0.5), and the mean absolute error was 0.18 eV (20% of the mean size) in rev-vdW-DF2, 0.33 (37%) in r²SCAN+rVV10, 0.18 (21%) in optB88-vdW and 0.27 (30%) in RPBE. These are too few for a pass."], "members": [{"member": "none", "note": "On the lowest proposed path DFT couldn't converge this step's saddle, so the barrier is only an estimate, which may be too high or too low.", "rev-vdW-DF2": 1.4, "r²SCAN+rVV10": 1.44, "optB88-vdW": 1.5, "RPBE": 2.19}, {"member": "O*, 10 in the cell, or 5.9 a nm²", "note": "On the lowest proposed path DFT couldn't converge this step's saddle, so the barrier is only an estimate, which may be too high or too low. Its own record lists doubts. ", "r²SCAN+rVV10": 1.92, "optB88-vdW": 2.06, "RPBE": 1.91}]}]}